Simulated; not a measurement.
{"formula": "Rb2ThF6", "space_group": "P-62m", "property": "relaxed structure and formation energy", "method": {"name": "r²SCAN", "program": "our DFT code", "known_error": "On oxides and halides in our tests, it missed measured formation enthalpies by 0.07 eV per atom and volumes by 1% on average. Its competing phases and elements may have used any of our builds. Put on one zero, their energies agreed within 0.13 meV per atom in nine of ten, but about one magnetic run in fifty ended in another state."}, "notes": ["The values with spin–orbit coupling rest on a further run, with no atom moved. All the others leave it out. In our tests on ThN and ThTe, the coupling raised the formation energy by 0.01 eV per atom in our DFT code, but by 0.06 and 0.03 in VASP.", "The hull is built from a list of measured and predicted phases of these elements, in the same method. Most of those were relaxed by a learned potential and then loosely by DFT, which in a few left the potential's cell as it was.", "In our tests the cohesive energies of Th to Cm missed by up to 1 eV per atom.", "A label such as F1 counts that element's sites, in the structure's order.", "The formation energy is relative to bcc Rb, fcc Th and F₂ molecules.", "Thorium has no stable isotope, so this crystal is radioactive.", "The gap of a halide in r²SCAN is typically 25 to 35% too narrow, by our tests."], "values": {"formation_energy_eV_per_atom": -3.876, "energy_above_hull_meV_per_atom": 0, "cohesive_energy_eV_per_atom": 5.29, "band_gap_eV": 7.12, "gap_is_direct": false, "least_direct_gap_eV": 7.2, "density_g_per_cm3": 5.5, "volume_Å3_per_atom": 17.34, "magnetic_order": "none", "formation_energy_with_spin_orbit_eV_per_atom": -3.877, "band_gap_with_spin_orbit_eV": 7.08, "least_direct_gap_with_spin_orbit_eV": 7.17, "dimensions_of_bonding": 3, "is_polar": false, "nearest_neighbours_Å": {"Th–F": 2.29, "Rb–F": 2.76}, "neighbours": {"Rb": "9 F (3 at 2.76 and 6 at 2.98 Å)", "Th": "9 F (3 at 2.29 and 6 at 2.44 Å)", "F1": "2 Th at 2.44 Å (104° apart) and 2 Rb at 2.76 Å", "F2": "1 Th at 2.29 Å and 4 Rb at 2.98 Å"}, "shortest_distances_of_other_pairs_Å": {"Rb–Rb": 3.84, "Th–Th": 3.84}, "lowest_mixture_of_other_formulas": [{"formula": "Rb7Th6F31", "space_group": "R3", "share_of_atoms": 0.638, "formation_energy_eV_per_atom": -4.062, "structure_is_by_analogy": true}, {"formula": "Rb5ThF9", "space_group": "Cmc2_1", "share_of_atoms": 0.362, "formation_energy_eV_per_atom": -3.48, "structure_is_by_analogy": true}], "energy_above_that_mixture_meV_per_atom": -25}, "measured": ["Measured at an unlisted temperature: a = 6.850 Å and c = 3.830 Å (Harris, Acta Crystallographica 13, 502, 1960; COD 2310863). The relaxed volume is 0.3% larger. In the measured cell, the relaxed fractional coordinates put every atom within 0.18 Å of its measured place.", "Measured: volume 17.29 Å³/atom (diffraction)."], "structure": {"cell": {"a": 6.854, "c": 3.837}, "sites": [["Rb", "2c", "1/3", "2/3", 0], ["Th", "1b", 0, 0, 0.5], ["F", "3f", 0.2201, 0, 0], ["F", "3g", 0.6657, 0, 0.5]], "relaxed_in": "r²SCAN", "before_relaxation": {"source": "a measured one from the Crystallography Open Database", "space_group": "P-62m", "cell": {"a": 6.85, "c": 3.83}, "sites": [["Rb", "2c", "1/3", "2/3", 0], ["Th", "1b", 0, 0, 0.5], ["F", "3f", 0.22, 0, 0], ["F", "3g", 0.64, 0, 0.5]]}}, "notes_on_the_results": {"notes": ["DFT reaches this structure both by itself and after a learned potential has taken the relaxation's first steps. No distortion of lower symmetry was looked for, except any that an order of spins or orbitals brings, so the crystal may be unstable against one.", "Through its 9 F, Th shares faces with 2 Th. That count leaves out Rb.", "Another structure of this formula, one from Alexandria in space group Immm, lies 20 meV per atom above the crystal.", "The relaxed crystal is itself among the listed phases, one from the Materials Project, and the Materials Project or the COD lists a sample in its space group.", "No moments survive from a start with parallel spins.", "The band gap is indirect, from a point near k = (0.5, 0, 0.36) to Γ. The least direct gap lies at Γ. Here k is in the reciprocal axes of the conventional cell."]}, "run_times": {"relaxation_and_ground_state": ["Our DFT code, r²SCAN single point, 4 runs (9 atoms): from 7 s (45 k-points) to 9 s (360 k-points) on 4 vCPUs (AMD EPYC), summing to 32 s.", "Our DFT code, r²SCAN relaxation, 2 runs (9 atoms, 5 steps): 13 s (96 k-points) and 13 s (45 k-points) on 4 vCPUs (AMD EPYC).", "Our DFT code, r²SCAN single point with band energies, 2 runs (9 atoms, 96 k-points): 6 s (bands at 12 k-points) and 17 s (bands at 55 k-points) on 4 vCPUs (AMD EPYC).", "Our DFT code, r²SCAN+SOC single point with band energies (9 atoms, 45 k-points, bands at 10 k-points): 13 s on 4 vCPUs (AMD EPYC).", "Together these used 6.3 vCPU-minutes."]}}